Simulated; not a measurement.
{"formula": "C4H5N2SCl", "space_group": "Cmcm", "property": "effective masses", "method": {"name": "r²SCAN+rVV10 without spin–orbit coupling or phonons, as the bare bands' conductivity masses, averaged over each edge's carriers at 300 K", "program": "The DFT code and BoltzTraP2 26.3.1"}, "notes": ["A carrier's mass is the harmonic mean over directions.", "The distance to the next band is the least at one k-point, among the states within 0.1 eV of the edge.", "A density-of-states mass gives the effective density of states at 300 K, and can lie under the conductivity mass where a band isn't parabolic.", "The remaining notes are on the crystal's structure and ground state.", "In a crystal of molecules, the gap in r²SCAN+rVV10 was typically 35 to 45% narrower than by G₀W₀ in our tests."], "values": {"electron_mass_mₑ": 5.6, "electron_masses_by_direction_mₑ": {"along c": 4.9, "along a": 5.4, "along b": 6.7}, "electron_density_of_states_mass_mₑ": 4.3, "effective_density_of_conduction_states_at_300_K_per_cm3": 2.2e+20, "conduction_bottom_at": "Γ", "distance_to_the_next_conduction_band_eV": 0.2, "hole_mass_mₑ": 3.1, "hole_masses_by_direction_mₑ": {"along b": 1.6, "along c": 4.3, "along a": 7.3}, "hole_density_of_states_mass_mₑ": 5.0, "effective_density_of_valence_states_at_300_K_per_cm3": 2.8e+20, "valence_top_at": "Γ", "distance_to_the_next_valence_band_eV": 0.0}, "structure": {"cell": {"a": 8.011, "b": 12.893, "c": 6.345}, "sites": [["C", "4c", 0, 0.0625, 0.25], ["C", "4c", 0, 0.2809, 0.25], ["C", "8g", 0.1461, 0.1191, 0.25], ["H", "4c", 0, -0.0216, 0.25], ["H", "8g", 0.2306, 0.5842, 0.25], ["H", "8g", 0.2577, 0.2609, 0.25], ["N", "8g", 0.1429, 0.2224, 0.25], ["S", "4c", 0, 0.4091, 0.25], ["Cl", "4c", 0, 0.7926, 0.25]], "relaxed_in": "r²SCAN+rVV10", "starting_structure": "a measured one from the Crystallography Open Database"}, "ground_state": {"method": "r²SCAN+rVV10", "program": "dft", "energy_above_hull_meV_per_atom": 220, "magnetic_order": "none"}, "notes_on_the_results": {"on_the_method": {"known_error": "We have no test on crystals of molecules or on bands as narrow as its electrons' and holes', whose masses depend strongly on the functional, and whose real carriers often hop as small polarons."}}, "run_times": {"this_property": ["r²SCAN+rVV10 single point with band energies, 5 runs (26 atoms, 36 k-points): from 7 s (bands at 36 k-points) to 15 s (bands at 320 k-points) on 16 vCPUs (AMD EPYC), summing to 60 s.", "BoltzTraP2, band interpolation and Boltzmann transport (26 atoms, 6 bands, 471 irreducible k-points): 4 s on 4 vCPUs (AMD EPYC).", "Together these used 16 vCPU-minutes."]}}